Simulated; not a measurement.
{"formula": "RbVP2O7", "space_group": "P2_1/c", "property": "magnetic ground state among collinear orders", "method": {"name": "r²SCAN+U (U = 1 eV on V)", "program": "dft", "known_error": "On oxides and halides with a U in our tests, it told rightly whether a magnet has a net moment or is an antiferromagnet in 158 of 184, missed measured ordered moments by 0.3 μB on average, and gave an order to 10 of 11 that really have none. Its competing phases and elements may have used one too. Put on one zero, their energies agreed within 0.13 meV per atom in nine of ten, but about one magnetic run in fifty ended in another state."}, "notes": ["The moments are spins alone, and a site's is that within a sphere whose radius is about 0.4 of its atom's shortest bond.", "In our tests on oxides, the gap in r²SCAN with a U missed measured ones by 0.5 eV on average, and was about as often too wide as too narrow."], "caution": "Some of these results are doubtful; see the notes after them.", "values": {"magnetic_order": "ferromagnetic", "kind_of_order_is_decided_in_this_method": false, "net_moment_μB_per_formula_unit": 2.0, "magnetisation_T": 0.15, "site_moments_μB": {"V": 1.54}, "list_of_orders": [{"order": "parallel spins", "energy_meV_per_magnetic_atom": 0}, {"order": "spins opposed in none of the V–V pairs at 5.12 Å, all at 5.18 Å and none at 5.20 Å", "energy_meV_per_magnetic_atom": 0.5}, {"order": "spins opposed in none of the V–V pairs at 5.12 Å, half at 5.18 Å and half at 5.20 Å", "energy_meV_per_magnetic_atom": 0.9}, {"order": "spins opposed in half of the V–V pairs at 5.12 Å, none at 5.18 Å and none at 5.20 Å", "energy_meV_per_magnetic_atom": 0.9}, {"order": "spins opposed in all of the V–V pairs at 5.12 Å, none at 5.18 Å and all at 5.20 Å", "energy_meV_per_magnetic_atom": 1.1}]}, "structure": {"cell": {"a": 7.523, "b": 10.074, "c": 8.27, "beta": 105.79}, "sites": [["Rb", "4e", 0.1839, 0.1846, 0.0494], ["V", "4e", 0.2376, 0.6002, 0.2606], ["P", "4e", 0.1355, 0.5966, 0.8322], ["P", "4e", 0.438, 0.6338, 0.6885], ["O", "4e", 0.0004, 0.5, 0.2751], ["O", "4e", 0.0906, 0.7376, 0.764], ["O", "4e", 0.1484, 0.5889, 0.0164], ["O", "4e", 0.3219, 0.6036, 0.5119], ["O", "4e", 0.3356, 0.5577, 0.811], ["O", "4e", 0.3691, 0.0743, 0.7704], ["O", "4e", 0.4503, 0.7206, 0.237]], "relaxed_in": "r²SCAN+U (U = 1 eV on V)", "starting_structure": "a measured one from the Crystallography Open Database"}, "ground_state": {"method": "r²SCAN+U", "program": "dft", "energy_above_hull_meV_per_atom": 0}, "notes_on_the_results": {"notes": ["By their coarse meshes of k-points, the list's energies can be several meV off.", "The magnetic order is undecided, since the lowest states are too close to rank with confidence. One of them has opposed spins and no net moment, and the values are for another.", "This is the lowest state found from 15 collinear starts. The list's distances and energies, per V, are from rougher runs with fewer k-points, on the structure relaxed from parallel spins. With the full k-points, and relaxed only where that promised a gain, the best other state of short period lies 0.9 meV per V higher. An order that turns over less often, as with two layers up and two down, lies closer to parallel spins, at +0.5 meV per V with the full k-points, but isn't counted as the best other state. The gap depends on the order: in r²SCAN+U and on the same k-points, another state, with opposed spins and no net moment, has a gap that is 0.06 eV wider. In the rougher runs, an opposed order at +1.7 meV per V has a gap in r²SCAN+U that is 0.26 eV wider than parallel spins'. The list leaves out further states, from +1.2 up.", "The electrons with a U may settle in several states, and this is the lowest that a search found in this cell."]}}